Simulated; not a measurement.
{"film": "amorphous In–Ga oxide (In:Ga = 3:1)", "defect": "one F in place of an O", "series": "F atoms in place of O in amorphous In–Ga oxide (In:Ga = 3:1), from site to site", "method": "Plane-wave PAW DFT in our DFT code, at the one k-point (¼, ¼, ¼) and at the film's own fixed lattice. r²SCAN found the structures, with the middle of a smooth cutoff at 330 eV in the searches and then at 540 eV. HSE06, DD-PBE0 and HISS are single points at those structures, at 510 eV. DD-PBE0 has 1/ε∞ = 0.255 of exact exchange, by the film's calculated ε∞, and HISS is a double range-separated hybrid. An even number of electrons was relaxed without spin, and then tested for a lower magnetic state in r²SCAN, but not in the hybrids. \"HSE06, relaxed\" is no single point, but has each structure converged again in HSE06. At each charge DFT relaxed starting structures about the site. Where a first round of those gave a form of the wanted sort, with an even number of electrons, a learned potential proposed more. The lowest form of that sort was taken, which needn't be the lowest in the cell. Where hops were searched, it then settled, step by step, into any lower minimum that it reaches with its charge kept, either over less than 0.2 eV or, if that minimum is no hop away, by a way no higher than its lowest hop. The film wasn't annealed about it. At +1 it's the ion F⁻ at the chosen O's site, or within 2.5 Å of it. At −1, r²SCAN searched for a form that traps two further electrons on metals, of which one lies within 4.2 Å of that site or of the ion. Where there is none, or the level (+1/−1) lies over the conduction edge, it's a shallow donor as far as this search shows, and any such trap is at most metastable. Its starts had the ion at or beside its site, so that form and level are for an ion that has had no time to diffuse away. Parting into a neutral vacancy and a distant ion is often lower, and is estimated apart, where both were calculated. That adds the vacancy's formation energy to that of the added ion that is its cell's lowest in r²SCAN, with no interaction or barrier. Charge 0 wasn't searched, since all three traps of one electron that we tested gave it to the band in a larger cell. A formation energy has the Fermi level at the same method's conduction edge, counts F from ½F₂ and O from ½O₂ at rest, and has Kumagai and Oba's correction for a charge's images. A level (q/q′) is the Fermi level at which those charges' lowest forms tie. Unless they say otherwise, levels are counted from the same method's conduction edge in the perfect cell, with its atoms at rest, so a positive one is in the band. The valence edge is that cell's highest filled level, and a level under it means that the holes would rather be in the band. Two charges' forms may lie at different places, and what is calculated from both then includes the energy of that move. The edges are from a 2×2×2 mesh through Γ. Electrons that spread over more than a quarter of the atoms are the band's, and give no value. Atoms' charges and spins, lengths and harmonic wavenumbers are r²SCAN's, the last with all but the defect's own atoms held. A free energy adds the ideal gases, those atoms' modes and an O₂'s spin states, less the chosen O's three modes for each O of the film that those atoms include or replace, and no other change in the film's vibrations or edges. To see whether the glass itself had relaxed, each of r²SCAN's forms was undone and relaxed, which can miss a gain. A form one hop away wasn't, and may include one. It's the end of a hop that was recorded, and others may end lower. In, Ga and Zn count as bonded to O, F or N within 2.65, 2.35 and 2.5 Å, and to Cl within 0.35 more. Two anions are bonded within 2.1 Å, or 2.3 with Cl. A metal's count of O leaves out an added O₂. Its bond to O is broken or made if it passes that length by 0.15 Å on both sides. Coordinates are in Å from the middle of the defect's anions, or from the O that has most of a lone hole, as are a form's distances to the chosen site and to other forms. The film's change leaves out any atom that is added or taken out, with its bonds.", "film's_making": "The film is modelled by 8 cubic, periodic and stoichiometric cells of 180 atoms, with no surface and no hydrogen of their own. A learned potential cooled each from a melt, at 10 K/ps from 1,900 to 700 K, at no pressure. r²SCAN relaxed the cells to zero pressure, though a cube keeps a shear stress of about 1 GPa, and aged them: it put a vacancy (neutral, and +2) or a proton at each O, or a hydride beside each metal atom, relaxed, undid that and relaxed again, and kept any form that was over 0.04 eV lower with no O–O or metal–metal bond. A wider search can still find lower ones. A sputtered or ALD film isn't made so, and its structure may differ.", "known_errors": "At 30 sites of ten such defects in three compositions, r²SCAN's search was repeated with up to twice the starts and other random shakes. Of their 55 forms, 51 kept their energy within 0.05 eV. The other four differed by 0.3 to 0.5 eV (20 to 35% of r²SCAN's mean gap), two each way, so a search can miss a lower form. The two that fell were among the five traps beside F or Cl, so the level (+1/−1) may well be too high, there by 0.15 eV. In cells four times as large, relaxed again in r²SCAN at the lower cutoff and with no new search, 55 formation energies moved by 0.13 eV, and 39 levels by 0.12 (root mean squares; both about 9% of that gap). Those of charged added O, of two holes and of two trapped electrons moved by up to 0.5. At the same structures, 16 r²SCAN levels differed in VASP by 0.04 eV, and 47 formation energies by 0.08 (root mean squares; 3 and 6% of that gap). From each method's conduction edge, 27 two-electron levels of added O, and of N, F or Cl in an O's place, lay on average 0.60 eV higher in r²SCAN than in the RPA with G₀W₀'s edge, and 0.42 higher in HSE06 (20 and 14% of G₀W₀'s gap). DD-PBE0's and HISS's differed from the RPA's by 2 and 4% of it (root mean squares).", "lab_check": "No energy or level of this defect in an amorphous film was compared with a measurement, so those and their trends with composition are unchecked. In crystals, the enthalpies of making ZnF₂ and GaF₃ from their metals' oxides and F₂, with O₂ given off, were compared with measured ones, at 298 K and with r²SCAN's harmonic modes. HSE06's were 2.5% off (0.05 eV for each F; a root mean square), within our bar of 0.2 eV, r²SCAN's and DD-PBE0's 3%, and HISS's 6%. In crystalline In₂O₃ and ZnO, r²SCAN's search found no form that traps further electrons. That agrees with measured films of In₂O₃ and (Mg,Zn)O, in which F is a shallow donor, though most of their F gives no carrier. HSE06's gap of amorphous InGaZnO₄ is 21% under measured ones, and DD-PBE0's and HISS's are 8 to 9% over.", "cell": {"atoms": "In54 Ga18 O108", "side_Å": 13.25, "film's_density_g/cm³": 6.51}, "site": "cell 8, site 91 (In3Ga), an O that was chosen at random, apart from its cell's others", "that_O_in_the_perfect_film": {"its_metals_(and_how_many_O_each_has)": "Ga at 1.93 Å (5 O), In at 2.14 Å (5 O), In at 2.16 Å (6 O), In at 2.27 Å (6 O)", "Bader_charge_e": -1.28, "electron's_potential_energy_over_the_mean_at_O_eV": -0.4, "atoms_within_3.5_Å_of_it_xyz": "O 0.00 0.00 0.00; Ga 0.76 -1.49 0.96; In 1.63 1.38 0.06; In -0.37 -0.70 -2.01; In -1.66 1.12 1.05; O 0.03 -2.59 -0.64; O 0.13 2.25 1.44; O 1.47 0.29 -2.36; O 0.74 -0.54 2.67; O -2.81 -0.51 0.07; O 2.57 -1.37 0.37; O -1.37 1.01 -2.92; O -2.09 -0.38 2.67"}, "cell's_gap_eV": {"r²SCAN": 1.32, "HSE06": 2.29, "DD-PBE0": 3.03, "HISS": 3.22, "HSE06, relaxed": 2.32}, "calculated_static_permittivity_in_the_correction": 15.0, "charges": [{"charge": "+1", "starting_structures": "23", "it_is": "a fluoride ion", "its_anions": [{"atom": "F", "its_metals_(and_how_many_O_each_has)": "Ga at 2.08 Å (4 O), In at 2.21 Å (5 O), In at 2.22 Å (5 O), In at 2.45 Å (5 O)", "Bader_charge_e": -0.8}], "from_the_chosen_site_Å": 0.07, "film's_change": {"furthest_move": "O by 0.18 Å"}, "atoms_within_3.5_Å_xyz": "F 0.00 0.00 0.00; Ga 0.80 -1.61 1.05; In -0.42 -0.71 -2.05; In 1.70 1.42 0.12; In -1.79 1.19 1.17; O 0.10 2.12 1.41; O -0.01 -2.49 -0.54; O 1.42 0.31 -2.25; O -2.70 -0.52 0.15; O 0.64 -0.54 2.63; O 2.54 -1.33 0.42; O -1.40 1.02 -2.86", "its_own_atoms'_wavenumbers_cm⁻¹": [403, 292, 257], "formation_energy_eV": {"r²SCAN": -0.99, "HSE06": -0.83, "DD-PBE0": -0.51, "HISS": -0.51, "HSE06, relaxed": -0.79}, "of_which_the_images'_correction_in_r²SCAN_eV": 0.1, "to_add_for_a_free_energy_eV": {"against": "1 bar of F₂ and 0.2 bar of O₂", "100 °C": -0.06, "250 °C": -0.09}}, {"charge": "−1", "starting_structures": "37, of which 29 shared their charge with a band, or had no bond to hold it", "it_is": "a fluoride ion, with two electrons trapped near it", "its_anions": [{"atom": "F", "its_metals_(and_how_many_O_each_has)": "In at 2.18 Å (5 O), In at 2.19 Å (5 O), In at 2.37 Å (5 O)", "Bader_charge_e": -0.8}], "trapped_electrons": {"of_the_highest_filled_level": "Ga with 3 O has 26% (and gains 0.81 e), In with 5 O has 11% (and gains 0.25 e)", "closest_of_those_metals": "Ga–In at 2.74 Å, against 3.13 in the perfect film"}, "from_the_chosen_site_Å": 1.46, "film's_change": {"furthest_move": "O by 1.06 Å", "move_over_0.5_Å": "1 O", "bonds_broken": "2 Ga–O", "bonds_made": "1 In–O"}, "atoms_within_3.5_Å_xyz": "F 0.00 0.00 0.00; In 0.22 -1.64 -1.41; In -1.13 0.17 1.87; In 2.17 0.18 0.92; O -0.70 -0.04 -2.53; O 0.71 1.07 2.31; O 2.12 -0.78 -1.53; O -2.14 -1.51 0.92; O -2.49 1.43 0.74; In 0.06 1.84 -2.35; O 2.33 2.03 -0.02; O -0.18 3.11 -0.72; Ga 1.51 -2.41 1.54; O 0.64 -3.38 0.08", "its_own_atoms'_wavenumbers_cm⁻¹": [406, 254, 203], "trapped_electrons'_Kohn–Sham_level_from_the_conduction_edge_eV": {"r²SCAN": -0.08, "HSE06": -0.55, "DD-PBE0": -1.23, "HISS": -1.03}, "formation_energy_eV": {"r²SCAN": 1.78, "HSE06": 1.58, "DD-PBE0": 1.26, "HISS": 1.23}, "of_which_the_images'_correction_in_r²SCAN_eV": 0.08, "to_add_for_a_free_energy_eV": {"against": "1 bar of F₂ and 0.2 bar of O₂", "100 °C": -0.07}}], "between_the_charges'_forms_in_r²SCAN_Å": {"+1 and −1": 1.4}, "levels_from_the_conduction_edge_eV": {"(+1/−1)": {"r²SCAN": 1.39, "HSE06": 1.21, "DD-PBE0": 0.89, "HISS": 0.87}}, "stablest_of_these_charges_at_the_conduction_edge,_before_any_hop": {"r²SCAN": "+1", "HSE06": "+1", "DD-PBE0": "+1", "HISS": "+1"}, "those_methods_agree_on_it": true, "notes": ["At charge −1, in r²SCAN, the highest filled level lies over the conduction edge or within 0.3 eV of it, so in a larger cell the band may take its electrons.", "At charge −1, relaxing in HSE06 led to another structure, with a move of 0.5 Å, so that has no value.", "In r²SCAN, HSE06, DD-PBE0 and HISS it's a shallow donor here, unless the ion can leave its site behind, and this form at −1 is at most metastable."], "note_on_the_runs": "A run of rough relaxations has up to four, with the time of all and the steps of the longest.", "run_times": ["rough r²SCAN relaxations of a search, in our DFT code, 20 runs (180 atoms): 80 to 1,167 s each on 4 vCPUs (AMD EPYC, Intel Xeon).", "relaxations with a learned potential, and not DFT (180 atoms): 4 s on one shared H100.", "r²SCAN relaxation and single point, in our DFT code, 3 runs (180 atoms): 222 to 353 s each on 8 vCPUs (AMD EPYC, AMD EPYC 9755).", "single points in HSE06, DD-PBE0, HISS, with the search for lower states, in our DFT code, 3 runs (180 atoms): 49 to 55 s each on one H100.", "HSE06 relaxation and single point, in our DFT code, 3 runs (180 atoms): 24 to 27 s each on one H100.", "r²SCAN force constants by finite differences, in our DFT code, 3 runs (180 atoms): 388 to 424 s each on 8 vCPUs (AMD EPYC 9755, Intel Xeon).", "the molecule F₂ in each method, with its modes, in our DFT code (2 atoms): 210 s on 8 vCPUs (AMD EPYC 9755).", "the molecule O₂ in each method, in our DFT code (2 atoms): 43 s on one H200.", "rough r²SCAN relaxations of a search, in our DFT code (180 atoms): 46 s on 8 vCPUs (AMD EPYC).", "single points in r²SCAN, HSE06, DD-PBE0, HISS, with the search for lower states, in our DFT code (180 atoms): 147 s on one H100.", "single points in HSE06, with the search for lower states, in our DFT code (180 atoms): 44 s on one H100."]}